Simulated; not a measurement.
{"formula": "Ba4B11O20F", "space_group": "Cmc2_1", "property": "the gap in a hybrid whose exact exchange follows the crystal's screening at every distance", "method": {"name": "a range-separated dielectric-dependent hybrid, starting from the crystal as relaxed in r²SCAN", "program": "dft", "run_in": "DD-RSH-CAM with spin–orbit coupling", "in_general": "DD-RSH-CAM (Chen et al., 2018, Phys. Rev. Materials 2, 073803) has full exact exchange at short range, and at long range a share 1/ε∞, by r²SCAN. Elements beyond Ni bring spin–orbit coupling, except beside some lanthanides. Zero-point motion is omitted. On 37 semiconductors without O or Cu, at measured cells, its mean error was 0.16 eV, and plain HSE06's 0.22. Many oxides' gaps are 0.5 to 1 eV too wide. The DFT code gives the permittivity, the screening and the levels. Our own scripts fit the range, and find the band edges, taking levels between the k-mesh's points from a like hybrid of shorter range."}, "notes": ["The DFT code calculated the crystal as relaxed in r²SCAN, with no atom moved, and made its orbitals self-consistent in the dielectric-dependent hybrid DD-RSH-CAM. Here its share of exact exchange falls from 100% at short range to 37.3% at long range, and the rest is PBE's. The share is half way down when two electrons are 0.34 Å apart."], "values": {"band_gap_by_DD-RSH-CAM_in_eV": 9.12, "excess_of_the_least_direct_gap_over_the_band_gap_by_DD-RSH-CAM_in_eV": 0.01, "electronic_permittivity_by_r²SCAN": 2.68, "inverse_range_of_the_screening_in_Å⁻¹": 1.4}, "structure": {"cell": {"a": 18.841, "b": 10.727, "c": 8.648}, "sites": [["Ba", "4a", 0, 0.0845, 0], ["Ba", "4a", 0, 0.3283, 0.3689], ["Ba", "8b", 0.1728, 0.2519, 0.7037], ["B", "4a", 0, 0.3279, 0.7795], ["B", "8b", 0.0652, 0.4167, 0.0112], ["B", "8b", 0.148, 0.2536, 0.1033], ["B", "8b", 0.1627, 0.0993, 0.3143], ["B", "8b", 0.1798, 0.032, 0.0493], ["B", "8b", 0.19, 0.4671, 0.0295], ["O", "4a", 0, 0.2421, 0.6663], ["O", "4a", 0, 0.4761, 0.0544], ["O", "8b", 0.063, 0.369, 0.8481], ["O", "8b", 0.08, 0.3129, 0.1144], ["O", "8b", 0.1224, 0.4878, 0.5188], ["O", "8b", 0.1425, 0.1435, 0.0029], ["O", "8b", 0.1535, 0.0794, 0.4688], ["O", "8b", 0.1652, 0.0014, 0.214], ["O", "8b", 0.1713, 0.2185, 0.262], ["O", "8b", 0.203, 0.3409, 0.0395], ["O", "8b", 0.2434, 0.4471, 0.5291], ["F", "4a", 0, 0.0888, 0.2957]], "relaxed_in": "r²SCAN", "starting_structure": "a measured one from the Crystallography Open Database"}, "notes_on_the_results": {"notes": ["The share at long range is the inverse of the electronic permittivity, which by perturbation theory in r²SCAN is 2.68, the mean of the principal values 2.66, 2.67 and 2.71.", "The inverse range, μ = 1.40 Å⁻¹, is fitted to the screening, as calculated at 1968 wavevectors in the random-phase approximation on r²SCAN's bands.", "Band gap in DD-RSH-CAM, with spin–orbit coupling: 9.12 eV, indirect, from the zone-boundary point k = (1, 0, 0.5) to Γ. The least direct gap is 9.13 eV, at Γ. Without the coupling the band gap is 9.12 eV, and direct. Here k is in the reciprocal axes of the conventional cell."]}, "run_times": {"this_calculation": ["r²SCAN DFPT permittivity and Born charges with their ground state (72 atoms, 16 k-points, further k-points of its own for the field's response): 71 s on 16 vCPUs (Intel Xeon).", "RPA@r²SCAN dielectric matrix at one q-point with its ground state (72 atoms, 1 k-point, 3,646 empty bands, 100 eV screening cutoff): 7.2 min on 16 vCPUs (Intel Xeon).", "DD-RSH-CAM single point (72 atoms, 9 k-points): 3.0 min on 32 vCPUs (AMD EPYC).", "DD-RSH-CAM's screened stand-in single point with band energies (72 atoms, 9 k-points, bands at 6 k-points): 5.6 min on 32 vCPUs (AMD EPYC).", "r²SCAN+SOC single point with band energies (72 atoms, 8 k-points, with a search for the band edges over many further k-points): 99 s on 16 vCPUs (AMD EPYC).", "DD-RSH-CAM+SOC single point (72 atoms, 9 k-points): 42 min on 32 vCPUs (AMD EPYC).", "DD-RSH-CAM's screened stand-in+SOC single point with band energies (72 atoms, 9 k-points, bands at 2 k-points): 27 min on 32 vCPUs (AMD EPYC).", "Together these used 44 vCPU-hours."]}}